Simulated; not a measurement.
{"formula": "Ni2Ta9S6", "space_group": "P-62m", "property": "electron–phonon coupling and superconductivity", "method": {"name": "An attempt at harmonic phonons and their coupling to the electrons by linear response in r²SCAN, without spin–orbit coupling, and then at the isotropic Eliashberg equations, with an assumed μ* of 0.13, the conventional value (arXiv:cond-mat/9604124), which we take at the phonons' root mean square energy", "program": "dft"}, "notes": ["The DFT code relaxed the crystal again in r²SCAN, where its volume is the same. Linear response gave its harmonic phonons and their coupling to the electrons, on a mesh that stands for a supercell 14 Å wide. The electrons' smearing of 0.4 eV, with which the phonons were calculated, can hide a weak charge-density wave. For the sums over the Fermi surface, the phonons and their coupling were interpolated onto a much denser mesh.", "Spin–orbit coupling is left out, which may matter with Ta."], "caution": "Some of these results are doubtful; see the notes after them.", "values": {"electron_phonon_coupling_lambda": null, "superconducting_temperature_K": null}, "structure": {"cell": {"a": 10.145, "c": 3.387}, "sites": [["Ni", "2c", "1/3", "2/3", 0], ["Ta", "3f", 0.4538, 0, 0], ["Ta", "6k", 0.199, 0.737, 0.5], ["S", "3f", 0.7037, 0, 0], ["S", "3g", 0.2712, 0, 0.5]], "relaxed_in": "r²SCAN", "starting_structure": "a calculated one from the Materials Project"}, "ground_state": {"method": "r²SCAN", "program": "dft", "energy_above_hull_meV_per_atom": 0, "magnetic_order": "none"}, "notes_on_the_results": {"notes": ["No value is given. It is a semimetal or a poor metal, with a plasma energy of 1.4 eV in r²SCAN, whose few carriers depend too much on the functional and the mesh.", "The run's numbers follow all the same. They may be far off.", "Coupling: λ = 0.46, with 0.37 states per eV per atom at r²SCAN's Fermi level. The phonons that couple have a logarithmic mean of 15.3 meV and a root mean square of 19.8 meV, so λ⟨ω²⟩ = 183 meV². That product goes inversely as the mass of the atoms that move, so it weighs light atoms most, and compares the strength of scattering only between crystals of like masses. The highest phonon is 54.8 meV.", "Phonons under 14.3 meV give half of λ. By wavevector, the 23% of the zone that couples most strongly gives half. The three lowest of the 51 branches give 13%. By the atoms that move, Ni gives 0.09, Ta gives 0.32 and S gives 0.06.", "Transition: the isotropic Eliashberg equations give 0.75 K with an assumed repulsion of μ* = 0.13 at the phonons' root mean square energy, 1.4 K with 0.10 and 0.34 K with 0.16. McMillan's formula gives 0.88 K, and Allen and Dynes's 0.89 K.", "The anisotropic equations, which let the gap vary over the Fermi surface as it can in a clean crystal, and follow the density of states away from the Fermi level, give 0.82 K. At a quarter of that temperature, the middle 90% of the states at the Fermi level have gaps of 0.086 to 0.147 meV, a spread of 52% of their mean. With a transition under 1 K, that spread is unsure, and isn't among the values.", "The coupling makes the electrons 1 + λ = 1.46 times as heavy, and with that their heat capacity over the temperature is γ = 21.43 mJ/(mol K²) per formula unit. The bands alone give a plasma energy of E = 1.4 eV and a Fermi speed of v = 0.20 × 10⁶ m/s, in the mean over directions. Without defects, the London penetration depth is then ħc√(1 + λ)/E = 167 nm. Mitrović's fit gives a superconducting gap of Δ = 0.114 meV for the isotropic transition, and so a coherence length of ħv/(πΔ(1 + λ)) = 246 nm.", "With an eighth of the points on the mesh for the Fermi surface, λ comes out 4% lower, and the transition 0.2 K lower. The density of states on the mesh for the Fermi surface is 5% above the converged one, so λ is probably about as much too high. The figure that is given for the states at the Fermi level is the converged one, and not the mesh's. The phonons' own mesh wasn't refined."], "on_the_method": {"known_error": "In our tests on 39 superconductors it gave 0.3 to 5.5 times the measured transition temperature, and typically 1.3 times, on 20 its λ was typically 1.5 times the value inferred from experiment, and a few metals that hardly superconduct, or don't, got transitions of up to 12 K. Those runs had passed the checks that this one failed."}}, "run_times": {"this_property": ["r²SCAN single point, 2 runs (17 atoms): 21 s (63 k-points) and 60 s (375 k-points) on 4 vCPUs (Intel Xeon).", "r²SCAN relaxation (17 atoms, 176 k-points, 2 steps): 18 s on 16 vCPUs (Intel Xeon).", "r²SCAN DFPT electron–phonon coupling with its ground state, Boltzmann resistivity and Eliashberg equations (17 atoms, 128 k-points, 16-point q-mesh, 3,456-point fine k- and q-mesh): 47 min on 60 vCPUs (Intel Xeon).", "Together these used 47 vCPU-hours."]}}